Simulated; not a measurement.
{"material": "amorphous SiO₂/largely crystalline HfO₂ with an oxide layer of 75% P and 25% Pr", "family": "dipole layers between amorphous silica and largely crystalline hafnia", "design": {"dopant": "P", "codopant": "Pr", "share": 25}, "added_cations_1e14_per_cm2": {"P": 5.44, "Pr": 1.81}, "method": "Learned potentials made this structure. NEP89 quenched the two films, and PET-MAD relaxed them, and then, with every mass set to 25 u, melted the middle of the stack at 5000 K, held it at 3200 K for 4.5 ps, cooled it to 1400 K in 9 ps and then to 100 K, and relaxed it. r²SCAN in our DFT code at 500 eV (PAW, Γ point, dipole correction) then relaxed it for up to 12 steps, towards 0.12 eV/Å. Atoms tagged 0 stayed where the potentials put them, and those tagged 2 moved as one body. The undoped stacks' and crystalline oxides' values were calculated beforehand in our DFT code, with the same PAW files. A threshold shift is the vacuum step of a blank, which is the same stack with a layer of HfO₂, less this stack's. The learned potential is poor for open 4f shells, so it melted La in place of Pr, and only the DFT relaxation tells the two apart. There Pr is trivalent, with its 4f electrons held in the core, so their levels are left out of the gap. In trials with P alone, no chain of bonds joined the silica to the hafnia in 3 of 16 cells. The shift of such a cell is that of two separate faces with the oxide between them, and not of a bonded gate stack.", "check_against_measurements": "This method missed its check: for six elements, differences between mean shifts were 0.32 V off, where 0.25 was allowed and predicting no change gives 0.44. That supports a large change's direction, and not its size. The other quantities are unchecked. No measured shift was compared for P. No measured shift was compared for Pr.", "limits": "There is no silicon channel, gate metal or fixed charge, and the layer was put at the interface by hand. The potentials have no explicit long-range electrostatics. PET-MAD's energies favour large dipoles more than r²SCAN's do, so it probably exaggerates differences between layers. The slab's free faces can set its gap. The melt's height is fixed by an assumed volume for each oxide, which the added thickness mostly repeats.", "note": "This is one small glass. Its step scatters from glass to glass by 0.6 to 1.2 V, depending on the layer, so only the mean of many is a prediction. A state's shares are as our DFT code divides it among the atoms, and another division would give other shares.", "caution": "Some of these results are doubtful; see the notes after them.", "zero_of_the_shifts": "The blank only adds HfO₂ to HfO₂, which should shift nothing, yet its vacuum step lies 0.26 ± 0.05 V from that of the stack with no layer, for an unknown cause. So the zero of these shifts is unsure by about that much, and those from the blank were mostly more negative than the measured ones.", "threshold_shift_of_all_cells_V": {"mean": -0.481, "standard_error": 0.098, "cells": 127, "mean_from_the_stack_with_no_layer": -0.208}, "r2SCAN": {"vacuum_step_hafnia_less_silica_eV": -2.063, "slab_gap_eV": 3.892, "highest_filled_state_shares": {"Si": 0.0, "O": 0.95, "Hf": 0.01, "P": 0.03, "Pr": 0.01}, "lowest_empty_state_shares": {"Si": 0.0, "O": 0.41, "Hf": 0.58, "P": 0.01, "Pr": 0.0}, "threshold_shift_V": 0.671, "largest_force_left_eV_per_angstrom": 0.072, "dopants": {"P": {"effective_coordination_number": 3.89, "oxygen_bond_angstrom": 1.54, "share_of_its_oxygens_on_Si": 0.0, "share_of_its_oxygens_on_Hf": 0.7}, "Pr": {"effective_coordination_number": 4.17, "oxygen_bond_angstrom": 2.373, "share_of_its_oxygens_on_Si": 0.3, "share_of_its_oxygens_on_Hf": 0.2}}, "Si_O_Si_bridges": 47, "oxygens_on_one_Si": 2, "O_O_bonds": 0}, "structure_from_the_learned_potentials": {"cell_angstrom": [10.5, 10.5, 30.0], "elements": "Si O O O O O O O O O Si Si O Si O O O O O Si O O Si Si Si O O Si O O O O O Si Si Si Si O O O Si O Si O O Si O Si O O O O O O O Si Si O O Si O Si Si O O Si O O O O O Si Hf Hf O Hf Hf O O O Hf O Hf O O O O O O O O O O O Hf Hf O O O O O O O O O O O Hf O O O Hf O Hf Hf O Hf O O Hf O Hf Hf O O Hf O O Hf O O Hf Hf O Hf O O O Hf O Hf O O Hf O O O O O O P O P P P Pr O O O O P O P O O O Pr O O O", "tags": "01001000000011111010000110011010001111010101011010101011001001100001111011121212221222222221112211222112122112121211121212221112211121211112122111111111111111111111111111", "positions_angstrom": [[1.001, 0.464, 6.18], [0.753, 9.19, 9.894], [0.733, 9.462, 5.554], [10.414, 1.648, 5.839], [2.709, 8.833, 11.694], [9.079, 9.995, 8.518], [3.467, 5.588, 7.392], [7.79, 6.24, 5.192], [2.524, 7.428, 5.567], [0.857, 7.606, 7.505], [3.625, 1.691, 6.644], [9.263, 5.832, 5.775], [6.129, 1.818, 12.306], [4.099, 9.636, 11.624], [4.854, 2.347, 14.368], [6.828, 4.074, 11.576], [7.253, 6.686, 11.488], [1.061, 4.887, 7.742], [1.4, 2.364, 11.506], [0.24, 6.236, 8.135], [2.949, 3.075, 7.131], [9.174, 3.035, 7.872], [0.988, 7.881, 5.903], [7.882, 5.253, 11.112], [2.357, 3.621, 11.192], [4.939, 6.402, 5.244], [7.831, 2.153, 5.814], [0.136, 1.335, 11.689], [0.183, 6.284, 9.726], [4.55, 7.909, 7.324], [5.198, 2.138, 9.944], [6.599, 3.22, 7.872], [0.977, 0.293, 7.786], [2.572, 4.368, 8.005], [6.44, 2.601, 10.927], [0.05, 10.401, 9.069], [0.311, 6.006, 11.32], [7.398, 9.048, 10.376], [10.41, 6.859, 5.182], [6.395, 5.265, 13.911], [3.802, 6.824, 6.359], [7.764, 2.302, 10.046], [9.294, 2.764, 6.248], [8.033, 4.858, 9.524], [5.089, 1.95, 5.976], [6.368, 7.899, 10.916], [2.73, 3.95, 9.602], [7.906, 3.385, 8.849], [9.49, 1.974, 12.613], [3.947, 0.714, 7.877], [3.98, 0.46, 12.555], [9.305, 6.053, 7.399], [10.277, 1.102, 10.105], [6.349, 5.993, 7.354], [1.558, 4.996, 11.663], [4.524, 1.959, 12.855], [7.565, 9.588, 8.848], [6.233, 4.165, 5.417], [0.58, 10.32, 12.223], [6.339, 5.727, 5.747], [6.504, 0.295, 8.622], [5.01, 0.72, 9.111], [1.105, 8.968, 11.473], [2.498, 0.951, 5.732], [7.126, 8.416, 7.829], [6.422, 2.822, 6.285], [9.533, 4.225, 5.523], [9.391, 5.278, 11.761], [5.588, 7.251, 9.637], [3.714, 3.169, 12.053], [4.404, 10.119, 10.109], [5.906, 7.376, 8.059], [1.957, 2.76, 20.772], [0.722, 7.677, 17.414], [3.989, 9.227, 16.12], [8.806, 7.032, 24.389], [5.32, 8.171, 20.545], [1.802, 8.286, 22.804], [5.891, 7.112, 18.79], [1.806, 0.311, 22.999], [3.555, 9.698, 23.288], [5.305, 8.286, 22.806], [6.977, 5.534, 19.424], [0.058, 5.882, 24.812], [3.555, 3.075, 24.76], [8.805, 5.559, 23.003], [0.055, 8.322, 24.761], [5.304, 3.035, 22.803], [7.051, 3.074, 24.759], [7.055, 8.324, 24.764], [3.556, 0.635, 24.813], [1.986, 3.971, 19.19], [3.472, 9.355, 21.144], [9.718, 8.407, 18.8], [3.556, 4.447, 23.288], [0.055, 9.697, 23.291], [1.255, 1.114, 19.754], [5.724, 4.432, 16.166], [0.056, 3.074, 24.757], [7.054, 0.635, 24.818], [1.806, 3.037, 22.803], [6.795, 9.771, 20.898], [10.478, 9.347, 21.083], [3.556, 5.884, 24.815], [3.61, 4.156, 21.112], [8.804, 8.286, 22.806], [5.307, 0.31, 22.999], [10.224, 10.372, 19.184], [5.227, 4.213, 19.012], [5.304, 5.561, 23.0], [0.237, 3.885, 21.115], [7.055, 9.697, 23.293], [3.721, 1.659, 20.474], [1.807, 7.031, 24.386], [5.416, 2.931, 20.731], [8.91, 5.939, 19.712], [5.491, 8.331, 17.151], [8.804, 0.31, 23.004], [4.765, 9.325, 18.906], [5.306, 1.782, 24.387], [7.085, 7.164, 20.901], [8.805, 1.782, 24.388], [5.305, 7.032, 24.389], [7.054, 5.885, 24.813], [7.016, 9.642, 16.872], [3.193, 0.03, 19.439], [3.866, 6.738, 17.41], [0.056, 0.634, 24.814], [1.806, 1.784, 24.386], [0.297, 6.689, 21.09], [1.692, 9.114, 19.066], [1.862, 7.907, 20.715], [7.054, 4.448, 23.288], [1.55, 6.517, 18.858], [0.056, 4.447, 23.287], [2.681, 0.688, 15.107], [6.825, 4.362, 21.06], [7.043, 1.658, 16.653], [9.079, 7.705, 20.757], [1.808, 5.562, 22.996], [0.197, 5.069, 19.576], [3.551, 8.325, 24.758], [8.804, 3.036, 22.804], [3.512, 5.266, 19.078], [6.163, 1.314, 19.345], [4.073, 5.888, 14.994], [3.655, 6.861, 20.419], [8.365, 0.418, 15.048], [6.918, 1.676, 21.55], [0.504, 7.507, 11.951], [3.172, 5.916, 16.272], [3.083, 0.565, 17.504], [5.734, 5.588, 15.182], [9.132, 4.921, 16.925], [7.128, 0.732, 20.392], [7.962, 2.62, 14.13], [9.027, 4.235, 15.591], [7.761, 5.045, 17.619], [9.786, 6.359, 16.863], [1.489, 9.329, 16.465], [2.761, 10.194, 16.189], [10.037, 4.13, 17.914], [7.922, 0.384, 16.5], [6.148, 6.929, 15.846], [8.594, 0.674, 19.984], [3.096, 4.536, 16.949], [4.737, 2.427, 16.546], [5.319, 8.582, 11.955], [1.837, 6.563, 15.986], [9.178, 0.333, 17.438]]}, "structure_after_r2SCAN": {"cell_angstrom": [10.5, 10.5, 30.0], "elements": "Si O O O O O O O O O Si Si O Si O O O O O Si O O Si Si Si O O Si O O O O O Si Si Si Si O O O Si O Si O O Si O Si O O O O O O O Si Si O O Si O Si Si O O Si O O O O O Si Hf Hf O Hf Hf O O O Hf O Hf O O O O O O O O O O O Hf Hf O O O O O O O O O O O Hf O O O Hf O Hf Hf O Hf O O Hf O Hf Hf O O Hf O O Hf O O Hf Hf O Hf O O O Hf O Hf O O Hf O O O O O O P O P P P Pr O O O O P O P O O O Pr O O O", "tags": "01001000000011111010000110011010001111010101011010101011001001100001111011121212221222222221112211222112122112121211121212221112211121211112122111111111111111111111111111", "positions_angstrom": [[1.001, 0.464, 6.18], [0.738, 9.19, 9.888], [0.733, 9.462, 5.554], [10.414, 1.648, 5.839], [2.688, 8.796, 11.649], [9.079, 9.995, 8.518], [3.467, 5.588, 7.392], [7.79, 6.24, 5.192], [2.524, 7.428, 5.567], [0.857, 7.606, 7.505], [3.625, 1.691, 6.644], [9.263, 5.832, 5.775], [6.069, 1.79, 12.254], [4.077, 9.597, 11.59], [4.799, 2.195, 14.329], [6.829, 4.052, 11.601], [7.223, 6.665, 11.517], [1.061, 4.887, 7.742], [1.297, 2.411, 11.555], [0.24, 6.236, 8.135], [2.949, 3.075, 7.131], [9.174, 3.035, 7.872], [0.988, 7.881, 5.903], [7.871, 5.244, 11.12], [2.295, 3.623, 11.186], [4.939, 6.402, 5.244], [7.831, 2.153, 5.814], [0.074, 1.322, 11.696], [0.165, 6.297, 9.726], [4.55, 7.909, 7.324], [5.174, 2.152, 9.917], [6.599, 3.22, 7.872], [0.977, 0.293, 7.786], [2.572, 4.368, 8.005], [6.414, 2.609, 10.899], [0.046, 10.404, 9.064], [0.292, 6.02, 11.316], [7.395, 9.034, 10.376], [10.41, 6.859, 5.182], [5.914, 5.054, 13.909], [3.802, 6.824, 6.359], [7.75, 2.302, 10.046], [9.294, 2.764, 6.248], [8.01, 4.856, 9.535], [5.089, 1.95, 5.976], [6.364, 7.889, 10.918], [2.696, 3.936, 9.605], [7.906, 3.385, 8.849], [9.378, 1.874, 12.615], [3.947, 0.714, 7.877], [3.914, 0.414, 12.524], [9.305, 6.053, 7.399], [10.27, 1.104, 10.101], [6.349, 5.993, 7.354], [1.545, 5.021, 11.662], [4.457, 1.91, 12.8], [7.565, 9.588, 8.848], [6.233, 4.165, 5.417], [0.574, 10.32, 12.219], [6.339, 5.727, 5.747], [6.504, 0.295, 8.622], [5.01, 0.719, 9.101], [1.084, 8.965, 11.463], [2.498, 0.951, 5.732], [7.126, 8.416, 7.829], [6.422, 2.822, 6.285], [9.533, 4.225, 5.523], [9.38, 5.287, 11.758], [5.592, 7.244, 9.637], [3.647, 3.13, 12.04], [4.411, 10.111, 10.098], [5.906, 7.376, 8.059], [1.5, 2.484, 20.764], [0.294, 7.492, 17.396], [3.588, 9.02, 16.149], [8.339, 6.694, 24.387], [4.856, 7.861, 20.534], [1.335, 7.949, 22.802], [5.483, 6.851, 18.772], [1.338, -0.026, 22.997], [3.088, 9.361, 23.286], [4.838, 7.949, 22.804], [6.513, 5.232, 19.397], [-0.409, 5.545, 24.81], [3.088, 2.738, 24.757], [8.338, 5.222, 23.0], [-0.412, 7.984, 24.759], [4.836, 2.698, 22.801], [6.584, 2.737, 24.756], [6.587, 7.987, 24.762], [3.089, 0.298, 24.811], [1.524, 3.7, 19.186], [2.99, 9.044, 21.147], [9.252, 8.151, 18.821], [3.088, 4.109, 23.286], [-0.412, 9.359, 23.288], [0.806, 0.834, 19.774], [5.219, 4.29, 16.215], [-0.412, 2.736, 24.755], [6.587, 0.297, 24.815], [1.338, 2.699, 22.801], [6.359, 9.455, 20.911], [10.04, 9.034, 21.094], [3.089, 5.547, 24.813], [3.155, 3.848, 21.114], [8.337, 7.949, 22.804], [4.84, -0.027, 22.996], [9.764, 10.11, 19.213], [4.75, 3.913, 18.996], [4.837, 5.223, 22.997], [-0.22, 3.599, 21.105], [6.587, 9.36, 23.29], [3.264, 1.36, 20.509], [1.339, 6.694, 24.384], [4.96, 2.622, 20.729], [8.437, 5.639, 19.725], [5.081, 8.107, 17.158], [8.337, -0.027, 23.001], [4.32, 9.05, 18.928], [4.838, 1.444, 24.384], [6.606, 6.84, 20.908], [8.338, 1.445, 24.386], [4.837, 6.694, 24.386], [6.586, 5.548, 24.81], [6.589, 9.424, 16.879], [2.747, -0.248, 19.46], [3.422, 6.513, 17.426], [-0.412, 0.297, 24.811], [1.339, 1.446, 24.384], [-0.17, 6.395, 21.078], [1.235, 8.849, 19.044], [1.384, 7.622, 20.696], [6.586, 4.11, 23.286], [1.068, 6.271, 18.838], [-0.411, 4.11, 23.285], [2.449, 0.577, 15.174], [6.366, 4.045, 21.042], [6.565, 1.443, 16.762], [8.6, 7.402, 20.747], [1.341, 5.224, 22.994], [-0.259, 4.804, 19.57], [3.084, 7.988, 24.756], [8.337, 2.698, 22.802], [3.051, 4.986, 19.042], [5.736, 1.017, 19.389], [3.6, 5.702, 14.984], [3.192, 6.567, 20.393], [7.941, 0.275, 15.117], [6.447, 1.354, 21.615], [0.466, 7.519, 11.957], [2.724, 5.718, 16.272], [2.723, 0.375, 17.553], [5.268, 5.392, 15.18], [8.696, 4.759, 16.882], [6.685, 0.434, 20.446], [7.736, 2.405, 14.091], [8.596, 4.089, 15.54], [7.325, 4.848, 17.579], [9.333, 6.198, 16.83], [1.1, 9.205, 16.455], [2.404, 10.029, 16.221], [9.609, 3.955, 17.852], [7.458, 0.202, 16.557], [5.688, 6.746, 15.815], [8.158, 0.392, 20.068], [2.605, 4.328, 16.927], [4.306, 2.211, 16.463], [5.303, 8.567, 11.952], [1.398, 6.394, 15.993], [8.708, 0.125, 17.506]]}, "notes_on_the_results": {"known_limit": "Where our DFT code holds a lanthanide's 4f shell in the core, it uses pslibrary's PAW files with an added f projector. That projector was set by agreement with VASP, so a repeat in VASP isn't wholly independent. "}, "run_times": ["melt and quench of 2 cells with the learned potential PET-MAD, 64 runs (170 atoms): 2,153 to 7,219 s each on 4 vCPUs (AMD EPYC, Intel Xeon).", "r²SCAN relaxation in our DFT code, 128 runs (170 atoms): 154 to 1,458 s each on 16 vCPUs (AMD EPYC, Intel Xeon).", "HSE06 single point in our DFT code, 4 runs (170 atoms): 589 to 889 s each on 16 vCPUs (AMD EPYC, Intel Xeon)."]}